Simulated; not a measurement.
{"formula": "Ca2YSnO", "space_group": "P4/mmm", "property": "electric field gradients and quadrupole couplings", "method": {"name": "r²SCAN", "program": "dft", "known_error": "In our tests on 74 crystals, 83 quadrupole couplings of various elements lay typically 10% from the measured ones, and within 25% four times in five, though small ones can be far off."}, "notes": ["The gradients are for atoms at rest. Vzz is the tensor's principal value of largest size. A coupling is the size of eQVzz/h, for the isotope's tabulated quadrupole moment Q (Stone, IAEA, INDC(NDS)-0833, 2021).", "Spin–orbit coupling is left out, which can move the gradients at and beside Sn. In our tests it moved some heavy elements' by next to nothing, and Bi's in Bi₂Se₃ by over half."], "caution": "Some of these results are doubtful; see the notes after them.", "values": {"sites": {"Ca": {"Vzz_1e21_V_per_m2": -2.58, "asymmetry": 0.53, "isotope": "43Ca", "quadrupole_coupling_size_MHz": 2.55, "highest_NQR_line_MHz": 0.53}, "Y": {"Vzz_1e21_V_per_m2": -6.99, "asymmetry": 0.0}, "Sn": {"Vzz_1e21_V_per_m2": -1.34, "asymmetry": 0.0}, "O": {"Vzz_1e21_V_per_m2": 0.43, "asymmetry": 0.0, "Vzz_axis": "along c (towards a neighbouring Y)", "isotope": "17O", "quadrupole_coupling_size_MHz": 0.268, "highest_NQR_line_MHz": 0.08}}}, "structure": {"cell": {"a": 4.782, "c": 4.783}, "sites": [["Ca", "2e", 0, 0.5, 0.5], ["Y", "1a", 0, 0, 0], ["Sn", "1c", 0.5, 0.5, 0], ["O", "1b", 0, 0, 0.5]], "relaxed_in": "r²SCAN", "starting_structure": "a calculated one from the Alexandria database"}, "ground_state": {"method": "r²SCAN", "program": "dft", "energy_above_hull_meV_per_atom": 114, "magnetic_order": "none"}, "notes_on_the_results": {"notes": ["By Löwdin's projections, O's p orbital along the axis of Vzz holds 1.66 electrons, and the two across it 1.68 each on average. These counts move charge from anions to cations, so they compare only between sites with like neighbours, and to about 0.03 electron. In our tests an imbalance of under 0.2 electron followed the gradient poorly.", "At Ca, Y and Sn, a coarser mesh of k-points may change the gradient by up to a quarter, or by 0.04 × 10²¹ V/m² where it is small."]}, "run_times": {"this_property": ["r²SCAN single point with electric field gradients, 2 runs (5 atoms): 15 s (1,694 k-points) and 33 s (3,456 k-points) on 4 vCPUs (Intel Xeon).", "r²SCAN single point (5 atoms, 864 k-points): 16 s on 4 vCPUs (Intel Xeon).", "Together these used 4.3 vCPU-minutes."]}}